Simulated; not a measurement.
{"formula": "La3CuAg2", "space_group": "Cmmm", "property": "plasma frequency and Fermi velocity", "method": {"name": "r²SCAN", "program": "The DFT code and BoltzTraP2 26.3.1", "known_error": "In our tests on 28 metals, its plasma frequencies missed the measured ones by 13% in the median and were mostly too high, most of all in the magnets Fe and FeSn, at 1.7 and 2.6 times the measured."}, "notes": ["BoltzTraP2 interpolated the bands from 513 irreducible k-points. The sums over the Fermi surface are at 300 K, without spin–orbit coupling. The plasma frequency is Drude's, unscreened. All electrons are taken to have one mean free path λ, which isn't calculated. Correlations that make electrons heavier are left out."], "values": {"plasma_frequency_eV": 4.3, "rms_fermi_velocity_1e5_m_per_s": 5.27, "resistivity_times_mean_free_path_1e-16_ohm_m2": 14.4, "lowest_plasma_frequency_eV": 3.96, "highest_plasma_frequency_eV": 4.48, "resistivity_times_mean_free_path_along_best_axis_1e-16_ohm_m2": 13.2, "resistivity_times_mean_free_path_along_worst_axis_1e-16_ohm_m2": 16.8}, "structure": {"cell": {"a": 5.313, "b": 15.939, "c": 3.754}, "sites": [["La", "2a", 0, 0, 0], ["La", "4i", 0, 0.344, 0], ["Cu", "2c", 0.5, 0, 0.5], ["Ag", "4j", 0, 0.1762, 0.5]], "relaxed_in": "r²SCAN", "starting_structure": "a calculated one from the Alexandria database"}, "ground_state": {"method": "r²SCAN", "program": "dft", "energy_above_hull_meV_per_atom": 26, "magnetic_order": "none"}, "notes_on_the_results": {"notes": ["The plasma frequency is 4.48 eV along a, 4.44 along c and 3.96 along b, with a root mean square of 4.30. On their own k-mesh, these sums have 0.68 states per eV and atom at the Fermi level.", "The resistivity times λ is 13.2 × 10⁻¹⁶ Ω m² along a, 13.6 along c and 16.8 along b, with a harmonic mean of 14.4."]}, "run_times": {"this_property": ["r²SCAN single point with band energies (6 atoms, 288 k-points, bands at 85 k-points): 19 s on 4 vCPUs (AMD EPYC).", "r²SCAN single point with band energies, 4 runs (6 atoms, 288 k-points): from 10 s to 29 s (both of those: bands at 320 k-points) on 16 vCPUs, summing to 68 s.", "BoltzTraP2, band interpolation and Boltzmann transport, 3 runs (6 atoms, 7 bands): from 5 s (85 irreducible k-points) to 6 s (513 irreducible k-points) on 4 vCPUs (AMD EPYC), summing to 17 s.", "Together these used 21 vCPU-minutes."]}}